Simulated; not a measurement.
{"formula": "WIrZn", "space_group": "P4/nmm", "property": "plasma frequency and Fermi velocity", "method": {"name": "r²SCAN", "program": "The DFT code and BoltzTraP2 26.3.1", "known_error": "In our tests on 28 metals, its plasma frequencies missed the measured ones by 13% in the median and were mostly too high, most of all in the magnets Fe and FeSn, at 1.7 and 2.6 times the measured."}, "notes": ["BoltzTraP2 interpolated the bands from 225 irreducible k-points. The sums over the Fermi surface are at 300 K, without spin–orbit coupling. The plasma frequency is Drude's, unscreened. All electrons are taken to have one mean free path λ, which isn't calculated. Correlations that make electrons heavier are left out."], "structure": {"origin_choice": 2, "cell": {"a": 2.814, "c": 11.009}, "sites": [["W", "2c", 0.25, 0.25, 0.0978], ["Ir", "2c", 0.25, 0.25, 0.7385], ["Zn", "2c", 0.25, 0.25, 0.419]], "relaxed_in": "r²SCAN", "starting_structure": "a calculated one from the Alexandria database"}, "values": {"plasma_frequency_eV": 5.02, "rms_fermi_velocity_1e5_m_per_s": 6.79, "resistivity_times_mean_free_path_1e-16_ohm_m2": 13.7, "lowest_plasma_frequency_eV": 3.65, "highest_plasma_frequency_eV": 5.58, "resistivity_times_mean_free_path_along_best_axis_1e-16_ohm_m2": 11.0, "resistivity_times_mean_free_path_along_worst_axis_1e-16_ohm_m2": 27.3}, "ground_state": {"method": "r²SCAN", "program": "dft", "energy_above_hull_meV_per_atom": 47, "magnetic_order": "none"}, "notes_on_the_results": {"notes": ["The plasma frequency is 5.58 eV in the ab plane and 3.65 along c, with a root mean square of 5.02. On their own k-mesh, these sums have 0.30 states per eV and atom at the Fermi level.", "The resistivity times λ is 11.0 × 10⁻¹⁶ Ω m² in the ab plane and 27.3 along c, with a harmonic mean of 13.7."]}, "run_times": {"this_property": ["r²SCAN single point with band energies, 3 runs (6 atoms, 512 k-points): from 12 s (bands at 90 k-points) to 18 s (bands at 225 k-points) on 4 vCPUs (AMD EPYC), summing to 47 s.", "BoltzTraP2, band interpolation and Boltzmann transport, 2 runs (6 atoms, 8 bands): 11 s (90 irreducible k-points) and 11 s (225 irreducible k-points) on 4 vCPUs (AMD EPYC).", "Together these used 4.6 vCPU-minutes."]}}